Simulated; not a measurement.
{"title": "On Cu(111) with an adatom, one Cu atom takes 2 CH₃COO", "sort": "ligands on a metal's adatom", "process": "A model of a step in thermal atomic layer etching. Materials and reagents are varied systematically, so this pair needn't be a known or workable etch.", "surface": "Cu(111) with an adatom. The reacting atom is the added Cu. It starts with 3 Cu as neighbours.", "notation": "Each energy is that of its equation's right side less the left, so it's negative where energy is released. What isn't in square brackets is a gas.", "series": [{"series": "On metals with an adatom, a metal atom takes 2 CH₃COO", "what_changes": "the surface", "here": "Cu(111) with an adatom"}, {"series": "On a face-centred cubic metal's (111) face with an adatom, a metal atom takes 2 CH₃COO", "what_changes": "the metal", "here": "Cu"}, {"series": "On Cu(111) with an adatom, one Cu atom takes 2 of an anionic ligand", "what_changes": "the ligand", "here": "CH₃COO"}, {"series": "On Cu(111) with an adatom, one Cu atom takes one CH₃COO after another", "what_changes": "their number", "here": 2}], "method": {"slab": "The slab was cut from the crystal at r²SCAN+rVV10's lattice, with 3 atomic layers, of which the lowest is held at the bulk's places. One further atom sits where the crystal would go on. For this record DFT relaxed all but the 25 held atoms of the slab's 76 (Cu₇₆), in a periodic cell of 12.59 by 12.59 Å at 60° (1.37 nm²) that is 25 Å high.", "dft": "Plane-wave PAW DFT in our DFT code, with a cutoff of 570 eV (around which the plane waves fade out), a 3×3 mesh of k-points centred on Γ, Gaussian smearing of 0.1 eV and a dipole correction. Each gas is one molecule in a box, at the same cutoff. Structures were converged on r²SCAN+rVV10's own forces, to 0.03 eV/Å unless a doubt says otherwise, by our optimiser, in which a learned potential only chooses the next point. Each energy is then a single point with a search for lower electronic states, magnetic ones included. The values in rev-vdW-DF2 and RPBE are such single points on r²SCAN+rVV10's structures, and not those methods' own minima or saddles. RPBE has no dispersion term, so can put a state that dispersion binds, as it does a large adsorbed molecule, far too high.", "search": "Each changed surface was searched with the potential PET-MAD-S 1.6, learned from r²SCAN without spin, with D3(BJ) added, in 144 relaxations from random starts, short hot dynamics and ligands placed anew. The lowest forms were then annealed and ranked again by a second learned potential, for further starts. Only forms in which every ligand is whole and bonded to the reacting atom, and no other metal atom has moved by over 1.6 Å, were counted. Each ligand also had to be no more than 0.3 Å further from the adatom than from the terrace. Molecules' shapes and spins were searched with the learned potential OrbMol-v2. DFT relaxed the lowest one or few of each, and its own lowest is given. A lower form may exist.", "crystal": "The bulk crystal is Cu in the space group Fm-3m, relaxed in r²SCAN+rVV10, with a 22×22×22 mesh of k-points."}, "known_errors": ["This sort of step hasn't been checked against measurements on surfaces.", "A search with twice the effort and another seed led DFT to a form of one of the changed surfaces over 0.1 eV lower in 11 of 46 repeated cases (by up to 1.33 eV). Those repeats were made without any deeper search. On halides, slabs with 1.5 to 2.1 times the atoms changed 12 cases' energies by 0.076 eV on average (2.1% of their mean size), and by at most 0.22. VASP, on the same structures and where it found the same total moments, changed 26 cases' energies by 0.035 eV on average (1.3% of their mean size), and by at most 0.18. A finer k-mesh changed 24 cases' energies by 0.007 eV on average (0.2% of their mean size), and by at most 0.08.", "Molecules and crystals passed our check of the changes between like cases, against measured or tabulated enthalpies, which include the vibrations that these energies lack. r²SCAN+rVV10's mean errors, with their shares of the enthalpies' mean size, were 0.17 eV (5%) for 19 sublimations of halides, 0.10 eV (9%) for 13 gaseous dimers and adducts, 0.31 eV (33%) for 9 gas reactions that each exchange two to four F for Cl (half of it from InF₃ alone) and 0.33 eV (35%) for 4 reactions that form gaseous acetylacetonates. In the first two groups its values mostly lie above the enthalpies. On r²SCAN+rVV10's structures the four shares were 4, 8, 50 and 52% in HSE06-D3(BJ); 11, 10, 39 and 46% in rev-vdW-DF2; 43, 42, 41 and 53% in RPBE; 4, 5, 35 and 24% in ωB97M-V.", "Energies are electronic ones, extrapolated to no smearing, with no zero-point, thermal or entropy terms and no spin–orbit coupling. They hold for this slab and coverage, and the slab's size wasn't varied for this case.", "These are differences between minima. No barrier was calculated, nor any decomposition of the ligands, and each gas is the one written molecule, though some would condense or form larger ones."], "values": [{"quantity": "energy to take up the last ligand from its acid", "definition": "[the surface with 1 CH₃COO on its Cu atom] + CH₃COOH → [the surface with 2 CH₃COO on its Cu atom] + 0.5 H₂", "eV": {"r²SCAN+rVV10": -0.93, "rev-vdW-DF2": -0.53, "RPBE": 0.43}, "agreement": "The 2 methods with dispersion agree on the sign, and span 0.40 eV, or 43% of r²SCAN+rVV10's value. RPBE, without dispersion, has the opposite sign to r²SCAN+rVV10."}, {"quantity": "energy for the atom to leave with its ligands", "definition": "[the surface with 2 CH₃COO on its Cu atom] → [the surface without its Cu atom] + Cu(CH₃COO)₂", "eV": {"r²SCAN+rVV10": 2.7, "rev-vdW-DF2": 2.23, "RPBE": 0.57}, "agreement": "The 2 methods with dispersion agree on the sign, and span 0.47 eV, or 17% of r²SCAN+rVV10's value. RPBE, without dispersion, has the same sign as r²SCAN+rVV10."}, {"quantity": "energy of the whole removal from this site", "definition": "[the starting surface] + 2 CH₃COOH → [the surface without its Cu atom] + Cu(CH₃COO)₂ + H₂", "eV": {"r²SCAN+rVV10": 0.56, "rev-vdW-DF2": 0.82, "RPBE": 0.74}, "agreement": "The 2 methods with dispersion agree on the sign, and span 0.26 eV, or 46% of r²SCAN+rVV10's value. RPBE, without dispersion, has the same sign as r²SCAN+rVV10."}, {"quantity": "energy of the whole removal from the bulk crystal", "definition": "[one Cu atom's share of the bulk crystal] + 2 CH₃COOH → Cu(CH₃COO)₂ + H₂", "eV": {"r²SCAN+rVV10": 1.53, "rev-vdW-DF2": 1.64, "RPBE": 1.46}, "agreement": "The 2 methods with dispersion agree on the sign, and span 0.11 eV, or 7% of r²SCAN+rVV10's value. RPBE, without dispersion, has the same sign as r²SCAN+rVV10."}], "states": {"about": "All of these are r²SCAN+rVV10's, unless a key names another method. An atom's number is its place in the cell, and a bonded neighbour is any atom within about 1.3 times the sum of the covalent radii. Atoms' moments are Hirshfeld's. Where a molecule has no bound empty level, its LUMO is a state of its box. A d band's centre is taken from 10 eV below the Fermi level to 5 eV above. The dipole is the whole cell's, and is positive where its positive end is on top. Numbers differ from state to state. Positions are those of the reacting atom, its ligands and their bonded neighbours, or of the atoms around a vacancy, with the vacuum along +z.", "each": [{"state": "the starting surface", "formula": "Cu₇₆", "bonded_neighbours_Å": {"Cu76": "Cu64 2.35, Cu68 2.35, Cu63 2.36"}, "bonds_that_tie_it_to_the_surface_Å": {"Cu76": [2.35, 2.35, 2.36]}, "bader_charges_e": {"Cu76": 0.03}, "work_function_eV": 4.63, "d_band_centres_from_the_fermi_level_eV": {"Cu76": -1.97}, "dipole_e_Å": 0.21, "positions_Å": "Cu63 7.53 4.35 10.07; Cu64 10.09 4.35 10.07; Cu68 8.81 6.57 10.07; Cu76 8.82 5.09 11.90"}, {"state": "the surface with 1 CH₃COO on its Cu atom", "formula": "Cu₇₆C₂H₃O₂", "other_starts_relaxed_by_dft_lie_higher_by_eV": [0.0, 0.05, 0.05], "bonded_neighbours_Å": {"Cu76": "O77 1.88, Cu68 2.36, Cu64 2.36, Cu63 2.38"}, "bonds_that_tie_it_to_the_surface_Å": {"Cu76": [2.36, 2.36, 2.38]}, "ligands'_bonds_to_metal_atoms_Å": ["CH₃COO: O77–Cu76 1.88, O80–Cu69 1.97"], "rise_from_its_starting_place_Å": -0.01, "bader_charges_e": {"Cu76": 0.35, "O77": -1.23, "O80": -1.26, "sum over the ligands": -0.67}, "work_function_eV": 4.52, "d_band_centres_from_the_fermi_level_eV": {"Cu76": -2.1}, "dipole_e_Å": 0.25}, {"state": "the surface with 2 CH₃COO on its Cu atom", "formula": "Cu₇₆C₄H₆O₄", "other_starts_relaxed_by_dft_lie_higher_by_eV": [0.0, 0.0, 0.08], "bonded_neighbours_Å": {"Cu76": "O77 1.95, O87 1.95, Cu59 2.39, Cu63 2.39, Cu58 2.42"}, "bonds_that_tie_it_to_the_surface_Å": {"Cu76": [2.39, 2.39, 2.42]}, "ligands'_bonds_to_metal_atoms_Å": ["CH₃COO: O77–Cu76 1.95, O80–Cu62 2.05, O80–Cu67 2.18", "CH₃COO: O84–Cu54 2.05, O84–Cu55 2.18, O87–Cu76 1.95"], "rise_from_its_starting_place_Å": 0.01, "bader_charges_e": {"Cu76": 0.53, "O77": -1.23, "O80": -1.26, "O84": -1.26, "O87": -1.23, "sum over the ligands": -1.37}, "work_function_eV": 4.29, "d_band_centres_from_the_fermi_level_eV": {"Cu76": -2.06}, "dipole_e_Å": 0.43, "positions_Å": "Cu54 7.52 0.02 10.16; Cu55 10.11 -0.01 10.11; Cu58 6.27 2.17 10.04; Cu59 8.84 2.20 10.01; Cu62 5.04 4.32 10.16; Cu63 7.59 4.37 10.01; Cu67 6.31 6.58 10.11; Cu76 7.59 2.93 11.92; O77 6.82 4.26 13.11; C78 6.12 5.27 12.89; C79 6.01 6.34 13.93; O80 5.47 5.48 11.80; H81 6.50 7.24 13.55; H82 6.49 6.03 14.86; H83 4.97 6.59 14.10; O84 8.74 -0.19 11.80; C85 8.88 0.48 12.89; C86 9.73 -0.17 13.94; O87 8.38 1.60 13.11; H88 10.67 -0.49 13.50; H89 9.91 0.52 14.77; H90 9.22 -1.06 14.30"}, {"state": "CH₃COOH", "formula": "C₂H₄O₂", "bonded_neighbours_Å": {"H1": "O2 0.97"}, "bader_charges_e": {"H1": 0.59, "O5": -1.23}}, {"state": "H₂", "formula": "H₂", "bonded_neighbours_Å": {"H1": "H2 0.74"}, "bader_charges_e": {"H1": 0.0, "H2": 0.0}}, {"state": "the surface without its Cu atom", "formula": "Cu₇₅", "work_function_eV": 4.79, "dipole_e_Å": 0.0}, {"state": "Cu(CH₃COO)₂", "formula": "CuC₄H₆O₄", "bonded_neighbours_Å": {"Cu1": "O12 1.96, O5 1.96, O2 1.96, O9 1.96, C10 2.30, C3 2.30"}, "bader_charges_e": {"Cu1": 1.15, "O2": -1.19, "O5": -1.19, "O9": -1.18, "O12": -1.19}, "moments_muB": {"molecule": 1.0, "Cu1": 0.6}, "homo_lumo_gap_eV": {"r²SCAN+rVV10": 1.9}, "positions_Å": "Cu1 9.88 8.03 9.62; O2 10.50 8.51 11.42; C3 11.66 8.13 11.07; C4 12.80 8.16 12.02; O5 11.79 7.70 9.88; H6 13.74 8.31 11.48; H7 12.66 8.94 12.77; H8 12.86 7.20 12.53; O9 9.26 7.55 7.82; C10 8.10 7.93 8.17; C11 6.94 7.84 7.25; O12 7.96 8.36 9.36; H13 6.38 8.78 7.27; H14 7.26 7.62 6.23; H15 6.27 7.06 7.59"}]}, "run_times": ["r²SCAN+rVV10 relaxation in our DFT code, with the learned potential PET-MAD choosing the steps, 10 runs (75 to 90 atoms): 190 to 526 s each on 16 vCPUs (AMD EPYC, Intel Xeon).", "r²SCAN+rVV10 single point in our DFT code, with a search for lower electronic states, 10 runs (75 to 90 atoms): 907 to 1,793 s each on 16 vCPUs (AMD EPYC, Intel Xeon).", "rev-vdW-DF2 single point in our DFT code, with a search for lower electronic states, 4 runs (75 to 90 atoms): 453 to 1,422 s each on 16 vCPUs (AMD EPYC, Intel Xeon).", "RPBE single point in our DFT code, with a search for lower electronic states, 4 runs (75 to 90 atoms): 317 to 888 s each on 16 vCPUs (AMD EPYC, Intel Xeon).", "search for low forms with the learned potential PET-MAD and D3(BJ), 3 runs (75 to 90 atoms): 956 to 1,631 s each on 16 vCPUs (AMD EPYC, Intel Xeon).", "anneals by molecular dynamics, and relaxations with a learned potential, and not DFT, 3 runs (75 to 90 atoms): 85 to 116 s each on one shared H100.", "search for a molecule's low forms with the learned potential OrbMol-v2, 3 runs (2 to 15 atoms): 14 to 41 s each on 8 vCPUs (AMD EPYC, Intel Xeon).", "r²SCAN+rVV10 relaxation of a molecule in our DFT code, with the learned potential OrbMol-v2 choosing the steps, 3 runs (2 to 15 atoms): 10 to 198 s each on 16 vCPUs (AMD EPYC, Intel Xeon).", "r²SCAN+rVV10 single point of a molecule in our DFT code, with a search for lower electronic states, 2 runs (2 to 8 atoms): 37 to 40 s each on 8 vCPUs (AMD EPYC).", "rev-vdW-DF2 single point of a molecule in our DFT code, with a search for lower electronic states, 2 runs (2 to 8 atoms): 16 to 25 s each on 8 vCPUs (AMD EPYC).", "RPBE single point of a molecule in our DFT code, with a search for lower electronic states, 2 runs (2 to 8 atoms): 8 to 12 s each on 8 vCPUs (AMD EPYC).", "r²SCAN+rVV10 single point of a molecule in our DFT code, with a search for lower electronic states (15 atoms): 108 s on 16 vCPUs (Intel Xeon).", "rev-vdW-DF2 single point of a molecule in our DFT code, with a search for lower electronic states (15 atoms): 62 s on 16 vCPUs (Intel Xeon).", "RPBE single point of a molecule in our DFT code, with a search for lower electronic states (15 atoms): 43 s on 16 vCPUs (AMD EPYC).", "r²SCAN+rVV10 single point of the bulk crystal in our DFT code, with a search for lower electronic states (1 atoms): 5 s on 16 vCPUs (AMD EPYC).", "rev-vdW-DF2 single point of the bulk crystal in our DFT code, with a search for lower electronic states (1 atoms): 6 s on 16 vCPUs (AMD EPYC).", "RPBE single point of the bulk crystal in our DFT code, with a search for lower electronic states (1 atoms): 5 s on 16 vCPUs (AMD EPYC)."]}